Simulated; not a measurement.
{"material": "amorphous Zn₇₀In₃₀ oxide", "nominal_atomic_percent": {"In": 13.95, "O": 53.49, "Zn": 32.56}, "how_its_cells_were_made": "The learned potential PET-MAD-S 1.6 cooled 6 melts of about 100 atoms (starting temperature 2600 to 3200 K) at 58 to 200 K/ps, with its pressure corrected to DFT's, to 45% of their starting temperature, and then to 300 K in a few ps. VASP, in r²SCAN+rVV10 without spin, then relaxed each glass's atoms and volume at 0 K. Springs kept the hot anions from pairing. So fast a quench leaves more disorder than a real glass has, and the composition may really crystallise or unmix.", "cell": "Number 5 of 6. One cell's values scatter about the glass's.", "atoms_in_the_cell": {"In": 14, "O": 53, "Zn": 32}, "structure": {"method": "A learned potential's quench, last relaxed in r²SCAN+rVV10 by our DFT code.", "cubic_cell_side_angstrom": 10.775, "positions_angstrom": {"In": [[4.56, 4.84, 9.07], [2.86, 4.09, 3.59], [1.6, 0.69, 2.39], [6.37, 7.54, 0.74], [8.14, 7.56, 5.84], [10.29, 10.31, 4.85], [4.13, 1.16, 10.26], [4.35, 9.61, 2.05], [0.89, 1.45, 9.47], [9.37, 10.42, 1.3], [9.37, 5.71, 3.51], [1.31, 8.1, 2.8], [10.72, 4.78, 6.54], [7.79, 4.76, 0.27]], "O": [[5.94, 8.89, 8.34], [8.29, 9.36, 4.76], [8.92, 4.29, 2.05], [8.38, 10.76, 10.22], [3.6, 0.82, 1.47], [0.58, 9.29, 6.26], [4.66, 4.99, 4.62], [6.79, 2.58, 4.14], [2.56, 5.55, 9.94], [0.7, 0.13, 0.46], [3.4, 10.04, 6.25], [3.89, 2.22, 4.08], [4.76, 3.38, 7.13], [9.4, 5.27, 8.27], [9.97, 6.57, 5.34], [7.88, 2.78, 7.25], [0.2, 2.98, 7.73], [5.24, 9.52, 0.13], [0.69, 3.18, 10.61], [3.95, 3.24, 10.4], [7.54, 6.65, 3.97], [3.79, 5.93, 7.43], [10.6, 6.75, 2.14], [0.02, 9.78, 2.83], [1.26, 2.9, 2.57], [6.25, 5.41, 1.54], [2.58, 8.29, 1.12], [3.38, 4.91, 1.78], [5.94, 0.67, 6.17], [8.1, 8.71, 1.58], [0.86, 6.45, 7.42], [1.15, 0.97, 4.53], [10.57, 0.28, 8.2], [8.0, 6.76, 10.37], [9.08, 1.11, 5.43], [6.28, 2.39, 1.3], [6.03, 10.54, 3.18], [4.92, 6.81, 10.15], [6.91, 6.2, 7.0], [6.5, 4.3, 9.45], [8.84, 3.04, 10.46], [8.72, 8.25, 7.79], [5.38, 8.16, 5.4], [2.22, 7.18, 4.4], [2.68, 0.67, 8.89], [2.48, 8.67, 8.91], [9.34, 1.46, 2.26], [5.34, 7.8, 2.54], [5.96, 1.13, 9.31], [10.47, 8.33, 10.05], [2.82, 9.85, 3.45], [9.77, 3.93, 4.81], [1.72, 4.11, 5.36]], "Zn": [[5.29, 3.1, 5.24], [7.58, 4.58, 7.85], [3.2, 4.33, 6.49], [3.34, 6.59, 0.64], [10.16, 3.86, 9.29], [2.27, 4.03, 0.37], [3.09, 0.64, 4.97], [9.46, 9.69, 8.87], [1.43, 9.16, 10.5], [4.32, 8.57, 9.38], [10.14, 7.07, 8.55], [7.39, 1.86, 10.38], [5.15, 6.4, 6.1], [8.23, 2.9, 5.33], [9.57, 1.64, 7.26], [7.21, 0.33, 4.81], [9.49, 7.51, 0.76], [7.14, 7.33, 8.61], [5.24, 1.49, 2.77], [10.31, 2.97, 1.42], [5.78, 6.0, 3.38], [6.68, 10.09, 9.66], [0.9, 7.5, 5.78], [3.52, 8.54, 4.91], [7.83, 2.64, 2.51], [6.08, 1.95, 7.56], [7.04, 8.72, 3.35], [5.06, 3.93, 1.12], [5.34, 9.71, 6.65], [2.35, 6.79, 8.5], [0.38, 2.68, 4.41], [1.92, 10.04, 7.51]]}}, "density": {"method": "The volume that VASP's r²SCAN+rVV10 gave after the learned potential's quench.", "known_error": "It was 4% from the measured density (root mean square) in 45 oxide glasses and dense films.", "g_per_cm3": 6.04}, "thermal_conductivity": {"method": "Calculated by the harmonic theory of Allen and Feldman, in r²SCAN+rVV10 without spin, by our plane-wave PAW DFT code. That relaxed the cell's atoms again at its volume, to 0.003 eV/Å, and found its force constants by perturbation theory, at 500 eV and Γ. They were interpolated to 4×4×4 wavevectors, with the long-ranged forces of the Born charges. A mode's diffusivity sums its couplings to the others by the heat flux, and we gave that sum's delta function a Gaussian's standard deviation of 0.92 meV, which is four spacings of the lower half of the modes. The modes have Bose–Einstein statistics, and the structure is frozen at every temperature. Anharmonicity, the long free paths of sound waves, any electrons' heat and a film's interfaces are left out.", "known_error": "It usually reads low, and it failed its check on films. For about 55 bulk oxide glasses at room temperature, it gave a median 0.8 of the measured value, and 0.65 to 1.1 for eight in ten. About a quarter of those were measured as diffusivities, which we multiplied by our own heat capacities. For 19 oxide and nitride films the median was 0.8 too, but that range was 0.5 to 1.6, and it predicted the changes between one laboratory's films no better than assuming none. In–Zn and In–Ga–Zn oxides read 0.45 to 0.75, and no oxide of Hf or Zr could be checked. Other temperatures are nearly unchecked, and the cold values can be much lower still, as Si₃N₄'s was at 100 K.", "at_300_k_w_per_m_k": 0.754, "along_x_y_and_z_at_300_k_w_per_m_k": [0.754, 0.745, 0.763], "by_temperature_w_per_m_k": {"100 K": 0.463, "150 K": 0.584, "200 K": 0.664, "250 K": 0.718, "300 K": 0.754, "400 K": 0.797, "500 K": 0.819, "600 K": 0.833}}, "dielectric_response": {"method": "Perturbation theory in r²SCAN+rVV10 by our DFT code, on a shifted 2×2×2 mesh, with the ions' part from the harmonic modes at Γ. One soft mode can dominate that part in a cell.", "known_error": "These weren't themselves checked against measurements. In 356 oxide cells both constants were a median 2% above those of a method in VASP, whose static constant erred by about 25% against measured oxides. That one was 1.6 to 1.8 times too high for five of nine films with much La or Zr, and only 0.4 to 0.6 of the four highest measured constants, those of Nb₂O₅, SrTa₂O₆, LaLuO₃ and a bismuth borate.", "electronic_dielectric_constant": 4.51, "static_dielectric_constant": 14.3, "mean_born_charges_e": {"In": 3.18, "O": -2.1, "Zn": 2.09}}, "notes_on_the_results": {"remarks": ["1 of the 6 melts showed Bragg peaks at first, and ended amorphous only when cooled again, faster."]}, "run_times": ["r²SCAN+rVV10 relaxation, perturbation theory with a field and Allen–Feldman sums in our DFT code (99 atoms): 660 s on 16 vCPUs (AMD EPYC)."]}